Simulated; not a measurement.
{"property": "capture of carriers at a defect's level", "host": "silicon", "formula": "Si", "space_group": "Fd-3m", "defect": "Bi on a site of Si next to an interstitial F", "symbol": "Bi_Si–F_i", "level": "(+2/+1)", "series": ["Capture at the levels of Bi_Si–F_i in silicon", "Capture at the (+2/+1) level of Bi_Si in silicon, alone and with a neighbouring defect", "Capture at the (+2/+1) level of F_i in silicon, alone and with a neighbouring defect"], "method": "Every value is calculated by DFT, and not measured, in our plane-wave PAW DFT code. Each is under its method's name: the screened hybrid HSE06; DD-r²SCAN, which is r²SCAN with a share of 1/ε∞ = 0.089 of unscreened exact exchange; the middle-range hybrid HISS; or plain r²SCAN, whose gap is too narrow. The cell has 216 sites, on r²SCAN's lattice, with a shifted 2×2×2 k-mesh and smooth cutoffs centred on 510 eV (HSE06 and HISS) and 570 eV (DD-r²SCAN and r²SCAN). Each charge's start came from a search of many sites, shapes and spins in r²SCAN and HSE06, on an earlier build. HSE06 relaxed those starts. To find two states that a downhill path joins, one charge's structure is then given the other charge and relaxed. Each method relaxed both states at those spins, and followed each along the line through the minima, with closed shells kept unpolarised. Lower electronic states were searched for at both minima's structures, and not at the other points. The points take a looser SCF tolerance than the default, which moved a test's energy by under 0.2 meV. Where the carrier leaves its orbital on the defect, the difference of the two curves is extended as a straight line. Levels have Kumagai and Oba's correction (Phys. Rev. B 89, 195205), and count from that method's own band edges. Cross-sections follow Alkauskas, Yan and Van de Walle (Phys. Rev. B 90, 075202), on each method's anharmonic curves. All take HSE06's electron–phonon coupling with the bands within 26 meV of the edge, uncorrected for the cell's charge, and a point charge's Sommerfeld factor at HSE06's harmonic mean mass. That analysis is by our own code. There is no spin–orbit coupling, dispersion term, vibrational entropy or narrowing of the gap by vibrations.", "lab_check": {"result": "This kind missed most of the marks that were set before it was compared with measurements. Only its levels passed. The figures are HSE06's, mostly for Si, Ge and GaN, and no gate oxide or silicon nitride was checked.", "levels": "Passed in HSE06 and DD-r²SCAN, and missed in the other two. 55 of 57 were found, and missed by 0.13 eV on average (10% of the gap), and by up to 0.67. DD-r²SCAN's missed by 0.13, HISS's by 0.18 and r²SCAN's by 0.28. Differences within a host missed by 0.14 eV, which is 90% of their mean size, though those over 0.2 eV had the right sign in 93% of pairs. The only three in oxides (Ga₂O₃ and ZnO) were all about 0.4 eV too shallow (34 to 71% of their depth). HSE06's gaps of GaN and AlN are 8% too narrow, and the other hybrids' 5 to 16% too wide. Oxides' gaps may be further off.", "relaxation_energies": "Missed. 20 were too large by 0.17 eV on average (53% of the measured mean), as an offset and not a factor, and the other hybrids' were larger still. In GaN about 0.07 eV of that comes from how the measured ones are defined. Changes within a host were good to 28%, and those over 0.1 eV had the right sign in 96% of pairs. Ten phonon energies were 37% too low, largely as they leave out the ions beyond the cell.", "light": "Missed. All 16 energies were too low, by 0.45 eV on average (17%; DD-r²SCAN's missed by 12% and HISS's by 11%) and by up to 1.3 in ZnO, though changes over 0.2 eV within a host all had the right sign. Ten widths in GaN were within 11% on average, but their order was unreliable.", "cross_sections": "Missed badly. 30 of 44 got a value. The 16 that release under three times their relaxation energy were off by a median factor of 10, and by up to 10⁵. The other 14 were off by a median factor of about 6,000, and by up to 10¹⁰ or more, nearly all too low, as were all 7 at attractive centres.", "barriers": "Missed. The cross-sections' own had a value for only 11, which missed by 0.02 eV on average, or as much as their size. Of the 16 classical barriers on the curves, 8 were under 0.1 eV, and the rest were 0.12 to 2.3 eV. So a high barrier or a small cross-section here doesn't show that the real capture is slow."}, "known_error": "A random sample, of 69 levels of 25 defects, was repeated in HSE06 in a cell about twice as large, at one k-point. In gaps over 2 eV the levels moved by 0.3% of the gap on average, the relaxation energies by 1.5% of their mean and the barriers by 5% of theirs. In narrower gaps those were 1.3%, 7% and 27%, the last mostly in a few cases. Cross-sections typically moved under twofold, but at worst by over 10⁵ (in Ge). By the later, fuller set of those repeats, about one in nine distances between the minima, and one in seven Huang–Rhys factors, moved by 10% or more. Searching 26 crossings in all coordinates changed their barriers by about 20% of their mean, and lowered 5 by over 0.1 eV. In a small cell, VASP's HSE06 repeated 172 sums of the two relaxation energies to 0.3% of their mean in the wider gaps, and to 0.5% in the narrower. In one more it ended in another electronic state, and was 55% higher. A barrier that rests on an extended curve is rough. Searching 61 defects again, with three times the random moves, found a lower state at 7 of their 183 stable charges (4%).", "definitions": "Q is the mass-weighted distance along the straight line from the higher charge's minimum (x = 0) to the lower's (x = 1). A charge's relaxation energy is its energy at the other's structure above its own minimum. Its phonon energy is from the cell's curvature along Q about that minimum, and its Huang–Rhys factor counts the phonons in its relaxation. A barrier on the curves is the least classical energy at which the two states meet, with the carrier at its band's edge. Tunnelling or a crossing off the line can make a real activation energy far lower, and a repulsive centre's field adds to it. Marcus's is (released − λ)²/4λ, for the mean relaxation energy λ, where the two are within twofold. A capture is inverted if it releases more than the final charge's relaxation energy. Light's energies are vertical ones, between the level and that band's edge. They're given where they lie in the gap and both charges keep the carrier on the defect, and don't show that it glows. A width is at half height, for a Gaussian. It takes one vibration along the line for all those in the cell, and so is narrower than they would give wherever soft and stiff ones both take part. A cross-section is for direct capture by many phonons alone, into one final structure, and is the coefficient over √(3kT/m), with the density-of-states mass. It leaves out capture through excited or hydrogen-like states, other vibrations, Auger capture and light, so a real one can be far larger. The carrier is taken to be in its band, though many oxides trap holes by themselves. A host's atom between the sites, with an empty site beside it, has sometimes just swung aside by about 1 Å, with its bonds whole. A small v is a vacancy.", "notes_with_values_in_HSE06_unless_they_name_another_method": ["Some of these results are doubtful; see the notes after them."], "band_gap_eV": {"HSE06": 1.14, "DD-r²SCAN": 1.15, "HISS": 1.42, "r²SCAN": 0.77}, "level_above_valence_band_eV": {"HSE06": 0.78, "DD-r²SCAN": 0.72, "HISS": 1.04, "r²SCAN": 0.47}, "distance_between_the_minima_u½Å": {"HSE06": 1.85, "DD-r²SCAN": 1.86, "HISS": 1.85, "r²SCAN": 1.81}, "longest_move_of_an_atom_Å": {"HSE06": 0.22, "DD-r²SCAN": 0.22, "HISS": 0.22, "r²SCAN": 0.29}, "states": [{"charge": 2, "net_spin_μB": 0, "structure_in_HSE06": "One Bi lies on a 4-fold site of Si, with 4 Si at 2.60 to 2.62 Å and 1 F at 3.23 Å. One F lies between the sites, with 2 Si at 1.73 to 1.76 Å. Those two atoms are 3.23 Å apart. Of the host's other atoms, these have drawn apart: Si–Si from 2.36 to 3.49 Å.", "relaxation_energy_eV": {"HSE06": 0.19, "DD-r²SCAN": 0.18, "HISS": 0.23, "r²SCAN": 0.09}, "phonon_energy_meV": {"HSE06": 24, "DD-r²SCAN": 23, "HISS": 26, "r²SCAN": 16}, "Huang_Rhys_factor": {"HSE06": 8.0, "DD-r²SCAN": 7.9, "HISS": 8.8, "r²SCAN": 5.8}}, {"charge": 1, "net_spin_μB": 1, "structure_in_HSE06": "One Bi lies on a 4-fold site of Si, with 4 Si at 2.59 to 2.62 Å and 1 F at 3.06 Å. One F lies between the sites, with 2 Si at 1.71 to 1.89 Å. Those two atoms are 3.06 Å apart. Of the host's other atoms, these have drawn apart: Si–Si from 2.36 to 3.59 Å.", "relaxation_is_a_rough_one_from_an_extended_curve_in": "HSE06, DD-r²SCAN, HISS and r²SCAN", "relaxation_energy_eV": {"HSE06": 0.08, "DD-r²SCAN": 0.09, "HISS": 0.1, "r²SCAN": 0.06}, "phonon_energy_meV": {"HSE06": 14, "DD-r²SCAN": 14, "HISS": 15, "r²SCAN": 13}, "Huang_Rhys_factor": {"HSE06": 6.0, "DD-r²SCAN": 6.3, "HISS": 6.6, "r²SCAN": 4.8}}], "electron_capture": {"reaction": "Bi_Si–F_i(+2) + e⁻ → Bi_Si–F_i(+1)", "centre": "attractive", "energy_released_eV": {"HSE06": 0.36, "DD-r²SCAN": 0.43, "HISS": 0.38, "r²SCAN": 0.3}, "barrier_rests_on_an_extended_curve_in": "HSE06, DD-r²SCAN, HISS and r²SCAN", "barrier_on_the_curves_eV": {"HSE06": "0.3 to 0.5, by where the extension begins", "DD-r²SCAN": "0.4 to 0.6, by where the extension begins", "HISS": "0.2 to 0.4, by where the extension begins", "r²SCAN": "0.2 to 0.3, by where the extension begins"}, "Marcus's_barrier_eV": {"r²SCAN": 0.17}, "absorbed_light_that_frees_the_carrier_eV": {"HSE06": 0.55, "DD-r²SCAN": 0.61, "HISS": 0.61, "r²SCAN": 0.4}, "no_cross_section": "No usable electron–phonon coupling was obtained."}, "hole_capture": {"reaction": "Bi_Si–F_i(+1) + h⁺ → Bi_Si–F_i(+2)", "centre": "repulsive", "energy_released_eV": {"HSE06": 0.78, "DD-r²SCAN": 0.72, "HISS": 1.04, "r²SCAN": 0.47}, "barrier_rests_on_an_extended_curve_in": "DD-r²SCAN", "barrier_on_the_curves_eV": {"HSE06": 0.25, "DD-r²SCAN": 0.25, "HISS": 0.45, "r²SCAN": 0.36}, "Marcus's_barrier_eV": {"r²SCAN": 0.5}, "emitted_light_eV": {"HSE06": 0.59, "DD-r²SCAN": 0.54, "HISS": 0.81, "r²SCAN": 0.38}, "its_width_at_0_K_eV": {"HSE06": 0.18, "DD-r²SCAN": 0.16, "HISS": 0.2, "r²SCAN": 0.1}, "no_cross_section": "No usable electron–phonon coupling was obtained."}, "agreement_between_methods": {"the_level_lies": {"in the gap's upper half": "HSE06, DD-r²SCAN, HISS and r²SCAN"}, "the_electron's_capture_is": {"inverted": "HSE06, DD-r²SCAN, HISS and r²SCAN"}, "the_hole's_capture_is": {"inverted": "HSE06, DD-r²SCAN, HISS and r²SCAN"}, "range_of_λ_among_the_hybrids_as_percent_of_its_mean": 22}, "atoms_in_HSE06": {"orbital_that_takes_the_carrier": "By Löwdin's projections at x = 0.5 and one k-point, which can make like atoms differ, it has 24% on Si1 (mostly p), 6% on Si5 (mostly p), 6% on Si4 (mostly p) and 5% on Bi1 (mostly s), and 15% on the half of the atoms that is furthest from the defect.", "bonds_and_near_distances_that_change_most_Å_from_+2_to_+1": ["Si1–F1 1.731 → 1.889", "Si2–F1 1.764 → 1.706", "Si11–Si7 2.354 → 2.335", "Si8–Si12 2.354 → 2.335", "Si10–Si5 2.347 → 2.335", "Si4–Si9 2.347 → 2.335"], "columns": "atom | place at x = 0, in Å from the defect's middle | move to x = 1, in Å | moments at x = 0 and 1, in μB", "nearest_atoms": ["F1 | -1.10 1.10 -0.41 | 0.11 -0.10 0.08 | 0.00 0.01", "Bi1 | 1.10 -1.10 0.41 | -0.01 0.01 0.04 | 0.00 0.05", "Si1 | -0.15 0.15 -1.49 | 0.12 -0.12 -0.13 | 0.00 0.22", "Si2 | -2.06 2.07 0.72 | 0.08 -0.08 -0.07 | 0.00 0.02", "Si3 | 2.57 -2.57 -1.16 | -0.02 0.02 0.03 | 0.00 0.02", "Si4 | 2.51 0.54 1.90 | 0.01 0.00 0.02 | 0.00 0.04", "Si5 | -0.53 -2.51 1.90 | 0.00 -0.01 0.02 | 0.00 0.04", "Si6 | -3.21 3.21 -0.96 | 0.04 -0.04 -0.02 | 0.00 0.01", "Si7 | -1.78 -1.13 -2.50 | -0.04 0.02 0.00 | 0.00 0.05", "Si8 | 1.13 1.78 -2.50 | -0.02 0.04 0.00 | 0.00 0.05", "Si9 | 3.76 -1.00 3.15 | 0.01 0.00 0.01 | 0.00 0.01", "Si10 | 1.00 -3.76 3.15 | 0.00 -0.01 0.01 | 0.00 0.01", "Si11 | -3.10 0.38 -3.73 | -0.02 0.00 -0.01 | 0.00 0.02", "Si12 | -0.38 3.11 -3.73 | 0.00 0.02 -0.01 | 0.00 0.02"]}, "curves_in_HSE06": {"columns": "x | Q in u½Å | the cell's energy in eV above its own minimum, of Bi_Si–F_i(+2) | of Bi_Si–F_i(+1). Brackets mark a point that the curve leaves out, as one charge's electrons are changing their state there or before it, and a dash one that wasn't obtained.", "points": ["-2.58 | -4.77 | 2.614 | –", "-1.99 | -3.68 | 1.430 | –", "-1.41 | -2.61 | 0.644 | (0.678)", "-0.80 | -1.48 | 0.181 | (0.269)", "0.00 | 0.00 | 0.000 | (0.070)", "0.25 | 0.46 | 0.014 | 0.041", "0.50 | 0.92 | 0.054 | 0.018", "0.75 | 1.39 | 0.115 | 0.005", "1.00 | 1.85 | 0.194 | 0.000", "2.37 | 4.39 | 0.891 | 0.183", "3.39 | 6.26 | 1.669 | 0.660", "4.29 | 7.93 | 2.576 | 1.425", "5.24 | 9.68 | (3.762) | 2.596"]}, "host_crystal": {"primitive_cell_Å": ["0.0000 2.7221 -2.7221", "-2.7221 -2.7221 0.0000", "0.0000 2.7221 2.7221"], "supercell_matrix": [[-3, -6, -3], [-3, 0, 3], [-3, 0, -3]], "nearest_image_Å": 16.3, "means_over_directions_in_HSE06": {"optical_permittivity": 11.22, "static_permittivity": 11.2}, "masses_of_one_band_and_valley_in_HSE06": {"electron": {"density_of_states": 0.32, "harmonic_mean": 0.26}, "hole": {"density_of_states": 0.57, "harmonic_mean": 0.22}}}, "notes_on_the_results": {"notes_with_values_in_HSE06_unless_they_name_another_method": ["Bi_Si–F_i(+1) is never the lowest charge (a negative U), by at least 0.66 eV: +2 and 0 are equal at 0.13 eV from the valence band's edge.", "In the search for starts this pair at +2 and +1 lay above its separated parts at every Fermi level, so there it isn't bound, and would last only while they can't move."]}, "run_times": ["HSE06 relaxation and search for lower electronic states in our DFT code, 3 runs (217 atoms): 48 to 76 s each on one H100.", "HSE06 in our DFT code: both charges' relaxations, the points of both curves, and the searches for lower electronic states (217 atoms): 560 s on one H100.", "HSE06 relaxation of the perfect supercell, and band edges in the primitive cell, in our DFT code (216 atoms): 22 s on one H200.", "HSE06 electron–phonon couplings with the band edges in our DFT code (217 atoms): 237 s on one H100.", "DD-r²SCAN in our DFT code: both charges' relaxations, the points of both curves, and the searches for lower electronic states (217 atoms): 1,015 s on one H100.", "DD-r²SCAN relaxation of the perfect supercell, and band edges in the primitive cell, in our DFT code (216 atoms): 26 s on one H200.", "HISS in our DFT code: both charges' relaxations, the points of both curves, and the searches for lower electronic states (217 atoms): 601 s on one H100.", "HISS relaxation of the perfect supercell, and band edges in the primitive cell, in our DFT code (216 atoms): 36 s on one H200.", "r²SCAN in our DFT code: both charges' relaxations, the points of both curves, and the searches for lower electronic states (217 atoms): 5,087 s on 32 vCPUs (Intel Xeon 6975P-C).", "r²SCAN relaxation of the perfect supercell, and band edges in the primitive cell, in our DFT code (216 atoms): 57 s on 32 vCPUs (AMD EPYC)."]}